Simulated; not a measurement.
{"formula": "C15H14N2O3", "space_group": "Cc", "property": "Bader charges", "method": {"name": "r²SCAN+rVV10, with Bader's analysis of the density", "program": "our DFT code", "known_error": "In our tests on over 100 crystals, our DFT code's and VASP's mean charges of an element differed by 0.01 e in the median, and by about 0.3 e at most, in perchlorates, where our DFT code's match a calculation with all the electrons."}, "notes": ["Sites are numbered by element in the order of the structure's list, and are given only where an element's atoms differ by 0.05 e or more.", "A Bader charge is not an oxidation state: in a salt it's usually smaller, and in an alloy it also counts how the atoms share the space.", "Our own script averages the atoms' charges, and gives any maximum of the density on a bond between two like atoms of a non-metal or metalloid to those atoms."], "caution": "The crystal's structure or ground state is in some doubt; see the notes after the results.", "values": {"mean_charges_e": {"C": 0.21, "H": 0.1, "O": -1.18, "N": -0.53}, "charges_of_unlike_sites_e": {"C1": 0.44, "C2": 0.0, "C3": 0.43, "C4": 0.37, "C5": -0.01, "C6": -0.04, "C7": -0.01, "C8": -0.05, "C9": -0.02, "C10": -0.05, "C11": 0.93, "C12": 0.65, "C13": 0.0, "C14": 0.58, "C15": -0.02, "H1": 0.1, "H2": 0.05, "H3": 0.06, "H4": 0.08, "H5": 0.03, "H6": 0.01, "H7": 0.07, "H8": 0.04, "H9": 0.06, "H10": 0.64, "H11": 0.08, "H12": 0.04, "H13": 0.09, "H14": 0.05}, "mean_basin_volumes_Å3": {"C": 9.5, "H": 6.2, "O": 16.2, "N": 14.4}}, "structure": {"cell": {"a": 10.246, "b": 14.425, "c": 8.38, "beta": 94.96}, "sites": [["C", "4a", 0, 0.0332, 0], ["C", "4a", 0.0043, 0.2163, 0.1161], ["C", "4a", 0.0127, 0.3106, 0.1629], ["C", "4a", 0.1469, 0.3112, 0.5652], ["C", "4a", 0.1496, 0.1429, 0.6508], ["C", "4a", 0.1713, 0.405, 0.6], ["C", "4a", 0.1781, 0.2431, 0.6827], ["C", "4a", 0.2254, 0.4317, 0.75], ["C", "4a", 0.2335, 0.2717, 0.8322], ["C", "4a", 0.2569, 0.3646, 0.8673], ["C", "4a", 0.3727, 0.0725, 0.2898], ["C", "4a", 0.4037, 0.2377, 0.3564], ["C", "4a", 0.4159, 0.1439, 0.4021], ["C", "4a", 0.4506, 0.3078, 0.4653], ["C", "4a", 0.4707, 0.1206, 0.5555], ["H", "4a", 0.0393, 0.1644, 0.2025], ["H", "4a", 0.044, 0.1312, 0.6427], ["H", "4a", 0.1037, 0.0489, 0.0296], ["H", "4a", 0.1483, 0.4557, 0.5065], ["H", "4a", 0.1848, 0.1205, 0.5381], ["H", "4a", 0.1948, 0.1, 0.7477], ["H", "4a", 0.2434, 0.5046, 0.7756], ["H", "4a", 0.2585, 0.2189, 0.9216], ["H", "4a", 0.2987, 0.3839, 0.9858], ["H", "4a", 0.3268, 0.2031, 0.1566], ["H", "4a", 0.3883, 0.0003, 0.3311], ["H", "4a", 0.4519, 0.478, 0.61], ["H", "4a", 0.4788, 0.0486, 0.591], ["H", "4a", 0.4898, 0.4714, 0.9258], ["O", "4a", 0.3212, 0.0883, 0.1532], ["O", "4a", 0.3513, 0.2624, 0.2125], ["O", "4a", 0.4371, 0.3946, 0.4067], ["N", "4a", 0.0604, 0.3416, 0.315], ["N", "4a", 0.0958, 0.2788, 0.4142]], "relaxed_in": "r²SCAN+rVV10", "starting_structure": "a measured one from the Crystallography Open Database"}, "ground_state": {"method": "r²SCAN+rVV10", "program": "our DFT code", "energy_above_hull_meV_per_atom": 261, "magnetic_order": "none"}, "notes_on_the_results": {"notes": ["The remaining notes are on the crystal's structure and ground state.", "Its volume ends 8% smaller than in the measured structure from which it began. The calculation leaves out thermal and zero-point expansion.", "In our tests on crystals of molecules, so narrow a gap in r²SCAN+rVV10 was typically 25 to 40% narrower than HSE06's, which may itself be too narrow."]}, "run_times": {"this_property": ["Our DFT code, r²SCAN+rVV10 single point with Bader charges (68 atoms, 75 k-points): 74 s on 16 vCPUs (Intel Xeon)."]}}